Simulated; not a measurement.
{"material": "amorphous Ga₁₄Ge₁₁S₇₅", "nominal_atomic_percent": {"Ga": 14.0, "Ge": 11.0, "S": 75.0}, "how_its_cells_were_made": "A learned potential (a NEP) cooled 6 melts of about 100 atoms (starting temperature 1200 K) at 0.7 K/ps, under 0.3 GPa, and another, PET-MAD, annealed them. VASP, in r²SCAN+rVV10 without spin, then relaxed each glass's atoms and volume at 0 K. The melts were cooled under a load, which was chosen to bring six trial glasses near their measured densities. So fast a quench leaves more disorder than a real glass has, and the composition may really crystallise or unmix.", "cell": "Number 4 of 6. One cell's values scatter about the glass's.", "atoms_in_the_cell": {"Ga": 14, "Ge": 11, "S": 75}, "structure": {"method": "A learned potential's quench, last relaxed in r²SCAN+rVV10 by our DFT code.", "cubic_cell_side_angstrom": 13.649, "positions_angstrom": {"Ga": [[1.72, 4.66, 6.72], [9.7, 8.97, 5.25], [12.97, 0.71, 9.93], [0.02, 1.59, 6.65], [11.67, 5.69, 8.04], [10.03, 0.59, 11.73], [2.54, 6.67, 3.47], [11.88, 9.54, 0.37], [5.67, 4.53, 3.92], [3.01, 8.55, 6.72], [3.66, 8.01, 10.7], [0.91, 6.09, 10.29], [4.38, 5.53, 8.94], [4.62, 12.73, 10.78]], "Ge": [[10.95, 3.66, 5.46], [6.55, 9.74, 11.2], [12.11, 7.6, 11.01], [1.73, 11.96, 6.26], [7.11, 12.76, 12.98], [2.83, 4.1, 1.4], [12.69, 12.08, 12.09], [2.82, 0.3, 8.91], [8.21, 5.93, 5.43], [7.59, 6.31, 10.83], [3.22, 10.04, 3.61]], "S": [[0.07, 10.79, 13.49], [9.85, 4.55, 8.92], [2.37, 12.36, 10.36], [1.48, 10.07, 7.38], [5.38, 12.43, 3.05], [7.87, 10.68, 12.75], [3.39, 13.33, 6.84], [13.43, 12.99, 6.48], [3.26, 1.53, 13.15], [4.52, 9.27, 5.21], [13.0, 5.8, 11.91], [5.78, 11.12, 9.67], [4.09, 3.01, 4.36], [3.05, 5.76, 10.91], [7.85, 8.37, 9.99], [0.79, 1.17, 1.71], [11.43, 13.38, 3.82], [10.54, 12.07, 12.14], [11.41, 7.75, 8.92], [8.75, 3.82, 5.92], [9.68, 5.38, 10.77], [1.87, 6.76, 5.67], [2.07, 3.16, 13.14], [8.99, 11.15, 5.18], [12.68, 1.95, 13.39], [7.79, 0.75, 11.64], [11.53, 11.05, 8.86], [2.06, 0.11, 0.76], [11.98, 9.29, 5.71], [6.39, 4.83, 9.72], [10.79, 1.54, 0.13], [1.26, 5.01, 2.61], [4.21, 5.73, 0.72], [3.97, 2.41, 2.39], [2.08, 8.6, 2.4], [6.03, 5.88, 5.67], [7.25, 11.21, 6.26], [0.11, 0.51, 12.18], [0.47, 8.48, 10.08], [7.37, 12.15, 2.66], [11.95, 12.42, 2.11], [7.49, 6.44, 13.1], [12.18, 7.52, 3.14], [7.05, 3.4, 0.87], [12.87, 9.28, 3.92], [4.92, 12.68, 13.0], [7.41, 3.44, 2.9], [10.49, 12.47, 7.91], [7.49, 12.98, 7.28], [4.37, 7.83, 8.48], [0.99, 3.05, 5.31], [4.77, 6.32, 2.65], [11.44, 2.07, 6.88], [4.52, 10.87, 2.0], [7.88, 13.57, 1.27], [8.88, 6.23, 3.24], [1.9, 9.14, 11.43], [5.09, 8.55, 12.33], [13.22, 11.94, 9.8], [8.43, 4.68, 0.03], [11.83, 5.65, 5.77], [11.17, 3.0, 3.3], [3.65, 3.96, 7.57], [9.44, 8.19, 3.1], [10.67, 10.73, 1.94], [10.06, 1.28, 3.46], [1.87, 11.76, 4.05], [8.79, 7.6, 6.73], [11.0, 1.62, 10.02], [12.7, 7.52, 1.23], [10.73, 8.8, 12.21], [8.61, 12.41, 8.88], [4.67, 1.13, 9.73], [0.18, 4.91, 8.51], [1.02, 1.77, 8.87]]}}, "density": {"method": "The volume that VASP's r²SCAN+rVV10 gave after the learned potential's quench.", "known_error": "It was about 4% under the measured density in 32 chalcogenide glasses and films.", "g_per_cm3": 2.73}, "thermal_conductivity": {"method": "Calculated by the harmonic theory of Allen and Feldman, in r²SCAN+rVV10 without spin, by our plane-wave PAW DFT code. That relaxed the cell's atoms again at its volume, to 0.003 eV/Å, and found its force constants by perturbation theory, at 420 eV and Γ. They were interpolated to 4×4×4 wavevectors. The long-ranged forces of the Born charges are left out in this cell, where the filled and empty levels at that k-point, which may be a defect's, lie within 0.5 eV, and the levels there are smeared by 0.05 eV. A mode's diffusivity sums its couplings to the others by the heat flux, and we gave that sum's delta function a Gaussian's standard deviation of 0.62 meV, which is four spacings of the lower half of the modes. The modes have Bose–Einstein statistics, and the structure is frozen at every temperature. Anharmonicity, the long free paths of sound waves, any electrons' heat and a film's interfaces are left out.", "known_error": "It usually reads low, and it failed its check on changes. For about 35 chalcogenide glasses and films at room temperature, it gave a median of about 0.75 of the measured value, and 0.6 to 1.15 for eight in ten. Most bulk selenides read about 0.7, as did Ge₂Sb₂Te₅, the best-measured film, while one laboratory's films and two Te-rich glasses mostly read high. It followed the changes among bulk Ge–Ga–Se glasses, but among like tellurides it did worse than assuming none. Other temperatures are unchecked, and many such glasses soften or crystallise below 600 K.", "at_300_k_w_per_m_k": 0.219, "along_x_y_and_z_at_300_k_w_per_m_k": [0.229, 0.211, 0.216], "by_temperature_w_per_m_k": {"100 K": 0.182, "150 K": 0.201, "200 K": 0.21, "250 K": 0.216, "300 K": 0.219, "400 K": 0.222, "500 K": 0.224, "600 K": 0.225}}, "run_times": ["r²SCAN+rVV10 relaxation, perturbation theory and Allen–Feldman sums in our DFT code (100 atoms): 651 s on 16 vCPUs (AMD EPYC)."]}